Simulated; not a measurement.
{"material": "amorphous SiO₂/largely crystalline HfO₂ with an oxide layer of 50% Pa and 50% Ta, at 3.6×10¹⁴ cations/cm²", "family": "thinner and thicker dipole layers between amorphous silica and largely crystalline hafnia", "design": {"dopant": "Ta", "codopant": "Pa", "share": 50, "cations": 4}, "added_cations_1e14_per_cm2": {"Pa": 1.81, "Ta": 1.81}, "method": "Learned potentials made this structure. NEP89 quenched the two films, and PET-MAD relaxed them, and then, with every mass set to 25 u, melted the middle of the stack at 5000 K, held it at 3200 K for 4.5 ps, cooled it to 1400 K in 9 ps and then to 100 K, and relaxed it. r²SCAN at 500 eV (PAW, Γ point, dipole correction) then relaxed it for up to 12 steps, towards 0.12 eV/Å. Atoms tagged 0 stayed where the potentials put them, and those tagged 2 moved as one body. The undoped stacks' and crystalline oxides' values were calculated beforehand in the DFT code, with the same PAW files. A threshold shift is the vacuum step of a blank, which is the same stack with a layer of HfO₂, less this stack's. The blank's layer has as many cations as this one. What HSE06 adds to the blank is taken from a blank with eight. No cell was tested for whether bonds still join the silica to the hafnia.", "check_against_measurements": "At this dose the method failed its check. With La, Al and Y, mean shifts from the blank were 0.165 V off, where predicting no shift gives 0.166, though the three came out in the measured order. From the stack with no layer, which wasn't the check's zero, they were 0.05 V off. The measured values were interpolated or scaled from other doses, and the other elements and quantities are unchecked at this one. No measured shift was compared for Pa. Measured with Ta alone, in other stacks: about +0.1 V from a cap of unknown dose (Sato et al., VLSI Symposium 2008).", "limits": "There is no silicon channel, gate metal or fixed charge, and the layer was put at the interface by hand. The potentials have no explicit long-range electrostatics. PET-MAD's energies favour large dipoles more than r²SCAN's do, so it probably exaggerates differences between layers. The slab's free faces can set its gap. The melt's height is fixed by an assumed volume for each oxide, which the added thickness mostly repeats.", "note": "This is one small glass. Its step scatters from glass to glass by 0.6 to 1.2 V, depending on the layer, so only the mean of many is a prediction. A state's shares are as the DFT code divides it among the atoms, and another division would give other shares.", "zero_of_the_shifts": "The blank only adds HfO₂ to HfO₂, which should shift nothing, yet its vacuum step lies 0.21 ± 0.05 V from that of the stack with no layer, for an unknown cause. So the zero of these shifts is unsure by about that much, and those from the blank were mostly more negative than the measured ones.", "threshold_shift_of_all_cells_V": {"mean": -0.216, "standard_error": 0.064, "cells": 125, "mean_from_the_stack_with_no_layer": -0.003}, "r2SCAN": {"vacuum_step_hafnia_less_silica_eV": -0.959, "slab_gap_eV": 2.825, "highest_filled_state_shares": {"O": 0.94, "Si": 0.0, "Hf": 0.06, "Pa": 0.0, "Ta": 0.0}, "lowest_empty_state_shares": {"O": 0.08, "Si": 0.0, "Hf": 0.0, "Pa": 0.91, "Ta": 0.0}, "threshold_shift_V": -1.031, "largest_force_left_eV_per_angstrom": 0.082, "dopants": {"Pa": {"effective_coordination_number": 5.85, "oxygen_bond_angstrom": 2.2, "share_of_its_oxygens_on_Si": 0.46, "share_of_its_oxygens_on_Hf": 0.62}, "Ta": {"effective_coordination_number": 4.66, "oxygen_bond_angstrom": 1.917, "share_of_its_oxygens_on_Si": 0.44, "share_of_its_oxygens_on_Hf": 0.56}}, "Si_O_Si_bridges": 40, "oxygens_on_one_Si": 16, "O_O_bonds": 0}, "structure_from_the_learned_potentials": {"cell_angstrom": [10.5, 10.5, 28.0], "elements": "O O O Si O O O Si Si Si O O O O Si O O O O O O O O O O Si Si O O O Si Si O Si O O Si O O O Si Si Si O Si O O Si O O O O O O O O Si O Si O O Si Si O Si O Si Si O Si O O O Hf O O Hf O O Hf O O O Hf O O Hf Hf Hf O O Hf Hf O O O Hf Hf O O O O O O O Hf O Hf Hf Hf O O O O O O O Hf O O Hf O O Hf O Hf O O O Hf Hf O Hf O O O O O O O O Hf Hf O O Pa Pa Ta O O O O O O Ta O O O", "tags": "10011101101011011000001010011010111000100000101001110010001011000011011122122111111212222111221121222212211112121222111122112111111121211222212111111111111111", "positions_angstrom": [[8.429, 10.106, 12.03], [8.244, 7.063, 5.03], [1.873, 1.411, 6.849], [1.151, 4.794, 13.22], [0.958, 6.073, 12.252], [2.33, 6.426, 10.063], [1.326, 9.439, 7.118], [6.71, 6.813, 10.287], [9.94, 2.649, 9.508], [7.905, 9.722, 8.325], [7.517, 3.992, 11.908], [9.821, 8.393, 6.308], [6.883, 8.38, 13.464], [8.715, 1.972, 13.093], [4.308, 3.884, 6.238], [1.876, 3.542, 12.53], [5.312, 3.124, 12.927], [9.495, 9.501, 8.655], [7.973, 9.884, 5.115], [5.726, 4.216, 5.515], [7.394, 2.097, 5.382], [3.8, 10.243, 7.343], [2.845, 1.36, 11.493], [7.485, 3.846, 7.432], [7.407, 5.869, 9.193], [7.238, 3.66, 5.819], [0.405, 1.994, 6.598], [0.843, 2.679, 10.265], [5.485, 7.571, 9.521], [1.698, 5.361, 7.585], [1.35, 10.32, 15.556], [2.68, 9.256, 7.966], [5.619, 3.436, 10.098], [5.133, 9.129, 9.837], [9.032, 1.631, 10.388], [7.784, 0.582, 7.445], [1.443, 4.853, 6.055], [3.001, 4.612, 5.544], [3.136, 3.789, 10.277], [8.394, 4.509, 5.04], [8.338, 4.94, 8.289], [3.43, 1.327, 7.239], [1.965, 6.646, 8.524], [0.536, 7.417, 8.581], [8.093, 8.562, 12.322], [4.382, 4.26, 7.842], [9.292, 4.126, 9.334], [0.031, 8.687, 7.711], [7.431, 8.528, 7.287], [3.498, 9.476, 9.512], [2.015, 8.547, 11.823], [5.05, 9.257, 11.47], [0.649, 3.451, 5.962], [0.347, 5.81, 5.251], [7.816, 7.876, 10.875], [4.195, 2.248, 6.151], [9.213, 5.822, 5.566], [9.158, 5.789, 7.193], [6.18, 3.05, 11.558], [9.852, 1.128, 5.718], [3.499, 6.506, 12.405], [2.184, 2.799, 11.148], [8.248, 0.815, 5.891], [3.086, 7.684, 7.906], [8.273, 8.459, 5.872], [10.147, 2.132, 7.994], [2.176, 6.945, 11.604], [4.259, 3.376, 9.21], [3.798, 1.894, 8.711], [8.262, 1.159, 11.74], [6.13, 6.136, 11.616], [6.566, 9.868, 9.319], [9.213, 1.034, 20.694], [5.29, 9.87, 21.395], [4.822, 6.168, 18.908], [4.016, 2.728, 22.593], [5.489, 6.191, 21.082], [5.186, 8.805, 16.833], [9.52, 7.913, 20.213], [1.3, 6.34, 17.493], [0.221, 2.588, 18.847], [7.995, 5.567, 14.417], [10.146, 4.273, 13.58], [2.909, 7.754, 22.339], [9.363, 7.899, 13.06], [1.121, 4.404, 20.9], [5.383, 2.658, 21.052], [7.843, 0.991, 22.23], [0.452, 6.4, 20.882], [8.109, 4.81, 17.632], [10.293, 5.807, 18.907], [6.11, 0.571, 18.345], [2.669, 4.407, 22.202], [3.47, 9.708, 22.787], [8.92, 3.747, 20.4], [7.274, 6.868, 20.012], [0.051, 2.602, 21.159], [1.512, 1.176, 17.975], [6.088, 8.139, 21.884], [6.938, 5.978, 22.58], [3.875, 4.311, 20.557], [6.403, 4.376, 20.675], [1.958, 5.187, 14.539], [8.803, 9.512, 22.193], [1.215, 8.349, 21.429], [6.821, 5.259, 16.067], [7.63, 9.761, 18.529], [5.883, 9.583, 15.244], [8.888, 3.212, 18.508], [8.064, 7.613, 21.754], [6.702, 1.52, 11.479], [9.212, 2.661, 22.712], [2.414, 10.28, 16.794], [1.538, 2.737, 22.764], [1.639, 6.162, 22.643], [1.193, 0.745, 21.224], [8.09, 1.604, 17.762], [8.554, 6.847, 18.456], [2.441, 4.683, 17.425], [3.1, 6.983, 16.615], [10.3, 9.841, 20.631], [3.943, 7.781, 20.681], [5.089, 0.604, 13.879], [4.085, 3.964, 18.532], [6.227, 0.048, 22.97], [5.215, 7.061, 13.106], [5.016, 9.634, 19.246], [5.148, 4.447, 16.862], [7.463, 7.034, 16.66], [4.018, 7.897, 18.408], [3.53, 5.213, 15.673], [0.286, 0.94, 16.282], [7.975, 4.304, 22.078], [9.603, 8.241, 17.452], [6.506, 0.93, 20.666], [0.187, 10.299, 18.74], [3.011, 2.305, 18.38], [6.737, 2.743, 22.56], [9.368, 6.037, 22.09], [3.893, 0.932, 20.716], [4.094, 6.019, 22.601], [9.065, 10.229, 17.292], [2.768, 1.127, 22.363], [10.376, 6.196, 16.047], [3.777, 3.073, 15.185], [9.253, 7.667, 15.159], [3.345, 10.079, 12.607], [5.317, 2.282, 14.727], [8.001, 9.64, 15.626], [5.252, 5.916, 14.752], [2.022, 7.43, 18.951], [2.031, 0.246, 14.158], [5.758, 0.988, 16.276], [5.549, 2.531, 18.929], [8.353, 3.824, 13.564], [4.343, 8.683, 14.069], [0.444, 9.01, 15.316], [7.069, 3.286, 15.021]]}, "structure_after_r2SCAN": {"cell_angstrom": [10.5, 10.5, 28.0], "elements": "O O O Si O O O Si Si Si O O O O Si O O O O O O O O O O Si Si O O O Si Si O Si O O Si O O O Si Si Si O Si O O Si O O O O O O O O Si O Si O O Si Si O Si O Si Si O Si O O O Hf O O Hf O O Hf O O O Hf O O Hf Hf Hf O O Hf Hf O O O Hf Hf O O O O O O O Hf O Hf Hf Hf O O O O O O O Hf O O Hf O O Hf O Hf O O O Hf Hf O Hf O O O O O O O O Hf Hf O O Pa Pa Ta O O O O O O Ta O O O", "tags": "10011101101011011000001010011010111000100000101001110010001011000011011122122111111212222111221121222212211112121222111122112111111121211222212111111111111111", "positions_angstrom": [[8.309, 10.113, 11.84], [8.244, 7.063, 5.03], [1.873, 1.411, 6.849], [1.078, 4.752, 13.181], [0.863, 5.988, 12.152], [2.34, 6.411, 10.052], [1.326, 9.439, 7.118], [6.642, 6.792, 10.197], [9.888, 2.649, 9.495], [7.905, 9.722, 8.325], [7.473, 4.013, 11.838], [9.821, 8.393, 6.308], [6.882, 8.376, 13.378], [8.599, 1.943, 13.015], [4.308, 3.884, 6.238], [1.886, 3.529, 12.526], [5.22, 3.216, 12.866], [9.495, 9.501, 8.655], [7.973, 9.884, 5.115], [5.726, 4.216, 5.515], [7.394, 2.097, 5.382], [3.8, 10.243, 7.343], [2.833, 1.366, 11.42], [7.485, 3.846, 7.432], [7.358, 5.847, 9.14], [7.238, 3.66, 5.819], [0.405, 1.994, 6.598], [0.74, 2.621, 10.341], [5.459, 7.573, 9.393], [1.698, 5.361, 7.585], [1.152, 10.596, 15.417], [2.68, 9.256, 7.966], [5.552, 3.506, 10.075], [5.119, 9.104, 9.81], [8.894, 1.656, 10.293], [7.784, 0.582, 7.445], [1.443, 4.853, 6.055], [3.001, 4.612, 5.544], [3.024, 3.788, 10.203], [8.394, 4.509, 5.04], [8.338, 4.94, 8.289], [3.43, 1.327, 7.239], [1.965, 6.646, 8.524], [0.536, 7.417, 8.581], [8.057, 8.574, 12.202], [4.382, 4.26, 7.842], [9.306, 4.154, 9.332], [0.031, 8.687, 7.711], [7.431, 8.528, 7.287], [3.484, 9.492, 9.518], [1.929, 8.501, 11.786], [5.01, 9.105, 11.451], [0.649, 3.451, 5.962], [0.347, 5.81, 5.251], [7.764, 7.824, 10.799], [4.195, 2.248, 6.151], [9.213, 5.822, 5.566], [9.158, 5.789, 7.193], [6.109, 3.108, 11.524], [9.852, 1.128, 5.718], [3.398, 6.476, 12.434], [2.129, 2.797, 11.126], [8.248, 0.815, 5.891], [3.086, 7.684, 7.906], [8.273, 8.459, 5.872], [10.147, 2.132, 7.994], [2.096, 6.894, 11.588], [4.206, 3.389, 9.198], [3.798, 1.894, 8.711], [8.138, 1.179, 11.648], [5.996, 6.122, 11.495], [6.551, 9.864, 9.32], [9.094, 1.127, 20.525], [5.17, 9.964, 21.226], [4.72, 6.257, 18.72], [3.897, 2.821, 22.423], [5.37, 6.284, 20.913], [5.054, 8.838, 16.678], [9.408, 7.993, 20.04], [1.21, 6.415, 17.324], [0.159, 2.687, 18.744], [7.991, 5.599, 14.285], [10.112, 4.16, 13.553], [2.79, 7.847, 22.17], [9.358, 7.996, 12.956], [1.002, 4.497, 20.73], [5.264, 2.751, 20.883], [7.724, 1.084, 22.061], [0.332, 6.493, 20.713], [8.018, 4.913, 17.463], [10.184, 5.879, 18.719], [6.087, 0.685, 18.249], [2.55, 4.5, 22.033], [3.351, 9.802, 22.618], [8.784, 3.825, 20.213], [7.154, 6.958, 19.847], [-0.068, 2.695, 20.99], [1.458, 1.303, 17.881], [5.969, 8.232, 21.715], [6.818, 6.072, 22.41], [3.756, 4.404, 20.388], [6.284, 4.47, 20.506], [1.84, 5.228, 14.489], [8.684, 9.605, 22.024], [1.096, 8.442, 21.26], [6.745, 5.315, 15.884], [7.625, 9.915, 18.408], [5.743, 9.687, 15.153], [8.847, 3.331, 18.322], [7.945, 7.706, 21.585], [6.577, 1.557, 11.421], [9.093, 2.754, 22.543], [2.263, 10.433, 16.597], [1.419, 2.83, 22.595], [1.52, 6.256, 22.474], [1.074, 0.838, 21.055], [8.052, 1.728, 17.576], [8.43, 6.93, 18.301], [2.39, 4.79, 17.275], [2.98, 7.088, 16.431], [10.181, 9.934, 20.462], [3.824, 7.874, 20.512], [4.88, 0.693, 13.791], [4.025, 4.073, 18.37], [6.108, 0.141, 22.801], [5.142, 7.156, 12.942], [4.949, 9.724, 19.065], [5.074, 4.499, 16.666], [7.349, 7.111, 16.474], [3.905, 7.986, 18.26], [3.469, 5.338, 15.521], [0.247, 1.314, 16.177], [7.856, 4.398, 21.908], [9.419, 8.33, 17.308], [6.387, 1.023, 20.496], [0.1, 10.385, 18.566], [2.958, 2.416, 18.243], [6.618, 2.837, 22.391], [9.248, 6.13, 21.921], [3.774, 1.025, 20.547], [3.975, 6.112, 22.432], [9.036, 10.367, 17.1], [2.649, 1.22, 22.194], [10.344, 6.452, 15.812], [3.633, 3.14, 15.072], [9.044, 7.812, 15.044], [3.225, 10.077, 12.511], [5.179, 2.357, 14.657], [7.798, 9.733, 15.528], [5.205, 6.036, 14.611], [1.906, 7.528, 18.77], [1.842, 0.286, 13.972], [5.645, 1.061, 16.176], [5.488, 2.643, 18.766], [8.297, 3.817, 13.496], [4.224, 8.765, 13.922], [-0.003, 9.464, 15.348], [6.991, 3.323, 14.914]]}, "run_times": ["melt and quench of 2 cells with the learned potential PET-MAD, 64 runs (158 atoms): 1,996 to 6,061 s each on 4 vCPUs (AMD EPYC, Intel Xeon).", "r²SCAN relaxation, 128 runs (158 atoms): 222 to 3,724 s each on 16 vCPUs (AMD EPYC, Intel Xeon).", "HSE06 single point, 4 runs (158 atoms): 370 to 707 s each on 16 vCPUs (AMD EPYC, Intel Xeon)."]}